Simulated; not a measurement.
{"material": "amorphous SiO₂/largely crystalline HfO₂ with an oxide layer of 75% C and 25% La", "family": "dipole layers between amorphous silica and largely crystalline hafnia", "design": {"dopant": "La", "codopant": "C", "share": 75}, "added_cations_1e14_per_cm2": {"C": 5.44, "La": 1.81}, "method": "Learned potentials made this structure. NEP89 quenched the two films, and PET-MAD relaxed them, and then, with every mass set to 25 u, melted the middle of the stack at 5000 K, held it at 3200 K for 4.5 ps, cooled it to 1400 K in 9 ps and then to 100 K, and relaxed it. r²SCAN at 500 eV (PAW, Γ point, dipole correction) then relaxed it for up to 12 steps, towards 0.12 eV/Å. Atoms tagged 0 stayed where the potentials put them, and those tagged 2 moved as one body. The undoped stacks' and crystalline oxides' values were calculated beforehand in the DFT code, with the same PAW files. A threshold shift is the vacuum step of a blank, which is the same stack with a layer of HfO₂, less this stack's. In trials with C alone, no chain of bonds joined the silica to the hafnia in 12 of 16 cells. The shift of such a cell is that of two separate faces with the oxide between them, and not of a bonded gate stack. About half of the carbon was free CO₂.", "check_against_measurements": "This method missed its check: for six elements, differences between mean shifts were 0.32 V off, where 0.25 was allowed and predicting no change gives 0.44. That supports a large change's direction, and not its size. The other quantities are unchecked.", "limits": "There is no silicon channel, gate metal or fixed charge, and the layer was put at the interface by hand. The potentials have no explicit long-range electrostatics. PET-MAD's energies favour large dipoles more than r²SCAN's do, so it probably exaggerates differences between layers. The slab's free faces can set its gap. The melt's height is fixed by an assumed volume for each oxide, which the added thickness mostly repeats.", "note": "This is one small glass. Its step scatters from glass to glass by 0.6 to 1.2 V, depending on the layer, so only the mean of many is a prediction. A state's shares are as the DFT code divides it among the atoms, and another division would give other shares.", "zero_of_the_shifts": "The blank only adds HfO₂ to HfO₂, which should shift nothing, yet its vacuum step lies 0.26 ± 0.05 V from that of the stack with no layer, for an unknown cause. So the zero of these shifts is unsure by about that much, and those from the blank were mostly more negative than the measured ones.", "r2SCAN": {"vacuum_step_hafnia_less_silica_eV": -2.288, "slab_gap_eV": 3.847, "highest_filled_state_shares": {"Si": 0.0, "O": 0.94, "Hf": 0.01, "C": 0.02, "La": 0.03}, "lowest_empty_state_shares": {"Si": 0.0, "O": 0.4, "Hf": 0.6, "C": 0.0, "La": 0.0}, "threshold_shift_V": 0.672, "largest_force_left_eV_per_angstrom": 0.187, "dopants": {"C": {"effective_coordination_number": 2.48, "oxygen_bond_angstrom": 1.221, "share_of_its_oxygens_on_Si": 0.0, "share_of_its_oxygens_on_Hf": 0.33}, "La": {"effective_coordination_number": 4.46, "oxygen_bond_angstrom": 2.381, "share_of_its_oxygens_on_Si": 0.18, "share_of_its_oxygens_on_Hf": 0.27}}, "Si_O_Si_bridges": 47, "oxygens_on_one_Si": 2, "O_O_bonds": 0}, "structure_from_the_learned_potentials": {"cell_angstrom": [10.5, 10.5, 30.0], "elements": "Si O Si O O O O O O Si O O O O Si Si O Si O Si O O O O Si O Si Si O O Si O O Si Si Si O O O Si O Si O O O Si Si Si Si O O O O O O O O O O O Si Si O O Si O O Si O O O O Hf O O O O O O O O O O O Hf Hf Hf O Hf O O O O O Hf Hf O O Hf O Hf O O O Hf O O O O Hf Hf O O Hf O O O O Hf Hf O O Hf Hf O O Hf O O Hf O O O Hf Hf O O O Hf O Hf O Hf O C C O C O C O O O O O O O O O O C O La O O C La", "tags": "11101010110010101110000110000110000010011010110111100110111000100001110011112122211211121222111221212222121122212221211121121112211112211221222211111111111111111111111", "positions_angstrom": [[5.295, 9.424, 11.398], [10.233, 0.787, 10.105], [2.507, 8.961, 11.393], [9.895, 1.526, 6.122], [6.101, 2.653, 12.19], [2.95, 8.216, 5.4], [3.951, 8.846, 12.155], [3.954, 6.67, 8.825], [8.498, 1.694, 11.844], [8.963, 0.37, 11.02], [7.539, 0.433, 5.354], [5.524, 9.154, 5.325], [1.527, 7.674, 11.655], [8.316, 4.594, 7.766], [7.988, 8.626, 12.715], [4.426, 3.384, 8.648], [3.507, 1.955, 12.432], [7.248, 4.419, 8.954], [1.728, 2.208, 10.568], [0.412, 2.685, 6.665], [1.203, 8.597, 7.311], [1.874, 0.763, 8.29], [1.94, 2.366, 6.249], [7.529, 5.699, 9.929], [8.399, 5.805, 11.308], [10.326, 4.081, 6.1], [7.068, 9.426, 5.795], [8.041, 10.284, 8.395], [0.317, 2.795, 8.294], [5.432, 8.569, 10.013], [1.98, 1.505, 12.035], [9.375, 7.399, 7.346], [2.1, 6.208, 6.894], [9.219, 7.242, 5.728], [4.06, 9.236, 6.055], [2.875, 1.327, 7.1], [9.467, 3.519, 19.155], [3.12, 4.274, 8.32], [8.546, 5.795, 5.403], [7.561, 2.984, 11.542], [6.534, 9.289, 12.393], [1.636, 7.568, 6.122], [9.124, 9.624, 12.044], [5.764, 4.244, 8.295], [7.489, 3.131, 9.925], [4.796, 2.004, 11.458], [8.265, 1.59, 6.231], [4.158, 8.256, 9.055], [0.64, 6.901, 10.508], [4.502, 2.937, 10.185], [7.802, 10.33, 9.977], [0.289, 7.352, 5.195], [3.415, 0.221, 6.056], [10.01, 5.929, 11.123], [2.857, 8.898, 9.801], [9.588, 9.929, 8.059], [8.119, 4.402, 12.128], [5.091, 0.481, 10.996], [8.204, 8.491, 14.27], [7.849, 1.303, 7.809], [10.303, 8.498, 8.109], [2.657, 5.803, 8.369], [1.522, 6.004, 9.501], [7.112, 9.356, 7.427], [8.732, 4.411, 6.222], [4.313, 8.902, 7.606], [8.168, 8.371, 5.194], [0.888, 1.627, 9.307], [1.872, 10.375, 11.819], [10.421, 8.077, 9.653], [4.19, 2.051, 7.745], [7.878, 3.098, 5.729], [4.403, 4.83, 19.279], [4.376, 5.704, 11.602], [9.577, 6.107, 19.124], [6.064, 3.58, 19.109], [0.75, 4.274, 24.805], [7.756, 3.262, 20.903], [4.252, 4.274, 24.805], [0.751, 9.523, 24.806], [9.503, 1.865, 22.796], [4.264, 0.782, 21.208], [2.625, 0.84, 19.212], [7.751, 9.522, 24.805], [7.54, 10.068, 19.199], [4.248, 9.966, 19.643], [5.999, 7.392, 20.631], [4.253, 9.523, 24.805], [2.504, 7.341, 20.614], [6.002, 9.84, 22.986], [6.0, 1.867, 22.796], [9.503, 9.84, 22.985], [7.921, 8.494, 20.471], [2.469, 5.82, 19.241], [0.63, 4.747, 19.461], [2.501, 8.372, 24.376], [4.248, 7.083, 24.743], [4.302, 6.004, 21.06], [9.502, 3.123, 24.378], [0.742, 5.98, 21.162], [4.252, 5.708, 23.275], [7.754, 4.274, 24.806], [7.754, 7.081, 24.746], [4.253, 1.833, 24.752], [9.498, 7.286, 20.739], [2.501, 4.592, 22.987], [0.938, 0.401, 17.2], [10.44, 9.778, 15.554], [9.502, 4.587, 22.983], [6.002, 3.123, 24.379], [9.502, 8.372, 24.377], [7.685, 0.779, 21.101], [0.752, 7.081, 24.75], [4.253, 0.461, 23.28], [2.496, 7.118, 22.792], [4.063, 3.302, 20.573], [0.752, 1.832, 24.751], [5.97, 0.613, 15.633], [7.757, 4.696, 19.352], [0.944, 10.115, 19.282], [2.504, 1.87, 22.797], [4.23, 8.508, 21.065], [9.445, 2.042, 20.639], [2.502, 3.125, 24.38], [0.808, 0.705, 21.114], [0.978, 1.926, 13.2], [2.48, 2.078, 20.768], [6.003, 4.59, 22.987], [6.003, 7.116, 22.794], [6.016, 2.179, 20.648], [7.733, 5.979, 21.087], [2.639, 8.805, 19.132], [0.837, 3.258, 20.81], [7.753, 0.458, 23.278], [0.751, 5.71, 23.276], [9.508, 0.507, 19.276], [4.588, 6.207, 13.854], [7.752, 1.831, 24.748], [0.753, 0.46, 23.279], [6.01, 6.088, 19.082], [7.754, 5.707, 23.276], [9.505, 7.116, 22.794], [6.002, 8.373, 24.376], [2.503, 9.844, 22.988], [8.92, 4.622, 16.415], [4.479, 5.96, 12.728], [3.857, 7.161, 16.713], [0.359, 9.835, 16.734], [9.149, 3.392, 16.17], [2.522, 3.538, 17.198], [0.596, 8.482, 20.513], [5.883, 0.82, 19.158], [9.603, 5.541, 15.866], [2.216, 3.116, 16.063], [7.956, 4.959, 17.239], [1.629, 3.475, 18.164], [0.213, 8.868, 17.591], [3.68, 4.017, 17.486], [5.815, 8.798, 19.134], [8.107, 1.059, 14.863], [7.039, 0.826, 15.26], [6.074, 7.385, 16.099], [8.717, 7.803, 16.271], [7.934, 7.135, 12.064], [7.954, 9.537, 17.423], [4.96, 7.27, 16.4], [0.233, 1.927, 15.262]]}, "structure_after_r2SCAN": {"cell_angstrom": [10.5, 10.5, 30.0], "elements": "Si O Si O O O O O O Si O O O O Si Si O Si O Si O O O O Si O Si Si O O Si O O Si Si Si O O O Si O Si O O O Si Si Si Si O O O O O O O O O O O Si Si O O Si O O Si O O O O Hf O O O O O O O O O O O Hf Hf Hf O Hf O O O O O Hf Hf O O Hf O Hf O O O Hf O O O O Hf Hf O O Hf O O O O Hf Hf O O Hf Hf O O Hf O O Hf O O O Hf Hf O O O Hf O Hf O Hf O C C O C O C O O O O O O O O O O C O La O O C La", "tags": "11101010110010101110000110000110000010011010110111100110111000100001110011112122211211121222111221212222121122212221211121121112211112211221222211111111111111111111111", "positions_angstrom": [[5.332, 9.406, 11.411], [10.256, 0.779, 10.103], [2.531, 8.972, 11.4], [9.895, 1.526, 6.122], [6.131, 2.654, 12.185], [2.95, 8.216, 5.4], [3.974, 8.852, 12.164], [3.954, 6.67, 8.825], [8.514, 1.68, 11.83], [8.983, 0.358, 11.005], [7.539, 0.433, 5.354], [5.524, 9.154, 5.325], [1.547, 7.686, 11.652], [8.316, 4.594, 7.766], [8.041, 8.612, 12.715], [4.426, 3.384, 8.648], [3.546, 1.945, 12.42], [7.25, 4.42, 8.954], [1.748, 2.213, 10.555], [0.412, 2.685, 6.665], [1.203, 8.597, 7.311], [1.874, 0.763, 8.29], [1.94, 2.366, 6.249], [7.54, 5.693, 9.94], [8.423, 5.793, 11.31], [10.326, 4.081, 6.1], [7.068, 9.426, 5.795], [8.041, 10.284, 8.395], [0.317, 2.795, 8.294], [5.449, 8.555, 10.02], [2.018, 1.516, 12.016], [9.375, 7.399, 7.346], [2.1, 6.208, 6.894], [9.219, 7.242, 5.728], [4.06, 9.236, 6.055], [2.875, 1.327, 7.1], [9.704, 3.936, 19.072], [3.12, 4.274, 8.32], [8.546, 5.795, 5.403], [7.588, 2.976, 11.531], [6.566, 9.243, 12.418], [1.636, 7.568, 6.122], [9.156, 9.6, 12.007], [5.764, 4.244, 8.295], [7.501, 3.13, 9.918], [4.836, 1.993, 11.451], [8.265, 1.59, 6.231], [4.174, 8.255, 9.056], [0.658, 6.91, 10.509], [4.521, 2.922, 10.18], [7.808, 10.331, 9.975], [0.289, 7.352, 5.195], [3.415, 0.221, 6.056], [10.033, 5.932, 11.128], [2.884, 8.912, 9.809], [9.588, 9.929, 8.059], [8.161, 4.386, 12.125], [5.152, 0.468, 11.011], [8.354, 8.522, 14.263], [7.849, 1.303, 7.809], [10.303, 8.498, 8.109], [2.657, 5.803, 8.369], [1.533, 6.002, 9.509], [7.112, 9.356, 7.427], [8.732, 4.411, 6.222], [4.313, 8.902, 7.606], [8.168, 8.371, 5.194], [0.897, 1.631, 9.302], [1.893, 10.388, 11.827], [10.433, 8.077, 9.651], [4.19, 2.051, 7.745], [7.878, 3.098, 5.729], [4.647, 5.241, 19.188], [4.632, 5.669, 11.848], [9.805, 6.548, 19.022], [6.314, 3.992, 19.032], [1.003, 4.714, 24.717], [8.008, 3.677, 20.818], [4.505, 4.715, 24.717], [1.004, 9.964, 24.718], [9.756, 2.305, 22.708], [4.524, 1.196, 21.113], [2.862, 1.26, 19.113], [8.005, 9.962, 24.717], [7.812, 10.45, 19.095], [4.507, 10.37, 19.55], [6.258, 7.809, 20.545], [4.506, 9.963, 24.717], [2.748, 7.754, 20.528], [6.255, 10.28, 22.898], [6.253, 2.307, 22.708], [9.756, 10.28, 22.897], [8.168, 8.918, 20.415], [2.721, 6.224, 19.17], [0.87, 5.188, 19.294], [2.754, 8.813, 24.288], [4.501, 7.523, 24.655], [4.555, 6.425, 20.971], [9.756, 3.563, 24.29], [0.978, 6.399, 21.061], [4.505, 6.148, 23.187], [8.007, 4.714, 24.718], [8.007, 7.522, 24.658], [4.506, 2.273, 24.664], [9.75, 7.704, 20.652], [2.754, 5.032, 22.899], [1.202, 0.693, 17.093], [10.769, 9.972, 15.47], [9.756, 5.027, 22.895], [6.255, 3.563, 24.291], [9.756, 8.812, 24.289], [7.95, 1.2, 21.013], [1.005, 7.521, 24.662], [4.506, 0.901, 23.192], [2.749, 7.559, 22.704], [4.312, 3.718, 20.481], [1.006, 2.272, 24.663], [6.276, 0.545, 15.34], [7.996, 5.109, 19.273], [1.194, 10.518, 19.188], [2.757, 2.31, 22.71], [4.485, 8.929, 20.98], [9.702, 2.462, 20.539], [2.755, 3.565, 24.292], [1.057, 1.135, 21.031], [1.037, 1.999, 13.182], [2.744, 2.483, 20.682], [6.256, 5.031, 22.9], [6.256, 7.556, 22.706], [6.272, 2.583, 20.544], [7.991, 6.401, 21.012], [2.891, 9.212, 19.066], [1.141, 3.686, 20.619], [8.006, 0.898, 23.19], [1.004, 6.15, 23.188], [9.766, 0.931, 19.18], [4.698, 6.161, 14.116], [8.005, 2.272, 24.66], [1.006, 0.9, 23.191], [6.271, 6.498, 19.005], [8.007, 6.147, 23.188], [9.758, 7.556, 22.706], [6.255, 8.813, 24.288], [2.756, 10.284, 22.9], [9.21, 4.877, 16.419], [4.664, 5.919, 12.98], [4.237, 7.439, 16.93], [0.66, 10.085, 16.646], [9.225, 3.646, 16.113], [2.75, 3.926, 17.029], [0.842, 8.907, 20.438], [6.158, 1.224, 19.059], [10.112, 5.69, 16.029], [2.609, 3.402, 15.902], [8.222, 5.361, 17.157], [1.697, 4.023, 17.814], [0.529, 9.159, 17.55], [3.886, 4.345, 17.474], [6.068, 9.203, 19.056], [8.447, 1.194, 14.852], [7.362, 0.856, 15.105], [6.398, 7.594, 16.112], [9.072, 7.972, 16.248], [7.965, 7.109, 12.097], [8.295, 9.744, 17.408], [5.32, 7.517, 16.525], [0.495, 2.29, 15.264]]}, "run_times": ["melt and quench of 2 cells with the learned potential PET-MAD, 64 runs (167 atoms): 2,798 to 6,594 s each on 4 vCPUs (AMD EPYC, Intel Xeon).", "r²SCAN relaxation, 121 runs (167 atoms): 194 to 1,022 s each on 16 vCPUs (AMD EPYC, Intel Xeon).", "HSE06 single point, 4 runs (167 atoms): 457 to 934 s each on 16 vCPUs (AMD EPYC, Intel Xeon)."]}